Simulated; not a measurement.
{"formula": "PbTe", "space_group": "Fm-3m", "property": "band gap under pressure", "method": {"name": "r²SCAN+rVV10, from cells of slightly less and more volume with the shape and atoms relaxed, at 0 K", "program": "dft", "known_error": "In our tests of r²SCAN on nine mostly stiff crystals without moments, the gap's dE/d ln V was on average 1.0 eV from the measured one and its dE/dP 7 meV per GPa, though a soft crystal's error per GPa can be many times that."}, "notes": ["The remaining notes are on the crystal's structure and ground state.", "The ground state's two gaps alone don't show whether spin–orbit coupling has inverted the bands.", "Without spin–orbit coupling, the gap in r²SCAN+rVV10 of a compound of Pb, Bi or Po can be far wider than the real one, as it is in PbTe and Bi₂Te₃.", "With spin–orbit coupling a gap in r²SCAN+rVV10 is usually too narrow, unless the bands are inverted, so it needn't be nearer the real one than the gap without."], "caution": "Some of these results are doubtful; see the notes after them.", "values": {"gap_slope_with_pressure_meV_per_GPa": -48.5, "gap_slope_with_log_volume_eV": 2.17, "least_direct_gap_slope_with_log_volume_eV": 2.17, "hydrostatic_bulk_modulus_GPa": 44.7}, "measured": ["The measured bulk modulus is 39.8 GPa, at 300 K (quoted by Zhang et al., Physical Review B, 2009).", "Crystals usually soften as they warm, so a modulus that is measured at room temperature tends to lie below the true one at 0 K.", "Measured: bulk modulus 40.85 GPa (rock salt, single crystal, from stiffness constants).", "Measured: bulk modulus 41.1 GPa (303 K).", "Measured: pressure slope of the gap -70 meV/GPa."], "structure": {"cell": {"a": 6.492}, "sites": [["Pb", "4a", 0, 0, 0], ["Te", "4b", 0.5, 0.5, 0.5]], "relaxed_in": "r²SCAN+rVV10", "starting_structure": "a calculated one from the Materials Project"}, "ground_state": {"method": "r²SCAN+rVV10", "program": "dft", "energy_above_hull_meV_per_atom": 0, "band_gap_eV": 1.02, "band_gap_with_spin_orbit_eV": 0.09, "magnetic_order": "none"}, "notes_on_the_results": {"notes": ["With 2% less and more volume (steps of 0.02 in ln V), and the shape and atoms relaxed, the pressure changes by +0.93 and −0.85 GPa, which is a bulk modulus of 44.7 GPa.", "The r²SCAN+rVV10 gap changes by −45 meV when squeezed and by +42 meV when stretched, so dE/d ln V is 2.17 eV and dE/dP is −48.5 meV per GPa.", "The gap stays direct, so the least direct gap has nearly the same slope.", "Spin–orbit coupling more than halves the gap in r²SCAN+rVV10, so these values, which leave it out, may be far off.", "The remaining notes are on the crystal's structure and ground state.", "The crystal's relaxation moved far from the starting structure.", "The crystal's relaxation began in space group Pnma with 8 atoms in the primitive cell, and ended within 0.03 Å of the higher symmetry of space group Fm-3m."]}, "run_times": {"this_property": ["r²SCAN+rVV10 relaxation in a fixed cell, 3 runs (2 atoms, 8×8×8 k-mesh, 1 step): 3 to 6 s each on 4 vCPUs, summing to 14 s.", "r²SCAN+rVV10 single point with band energies, 3 runs (2 atoms, bands at 32 k-points): from 2 s (7×7×7 k-mesh) to 4 s (5×5×5 k-mesh) on 4 vCPUs, summing to 10 s.", "Together these used 96 vCPU-seconds."]}}